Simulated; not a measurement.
{"formula": "Al2SiSe", "space_group": "I-42d", "property": "refractive index and optical absorption", "method": {"name": "r²SCAN by independent particles, moved to HSE06's gap, without excitons, local fields, phonons or spin–orbit coupling", "program": "dft", "known_error": "In our tests on 54 crystals with direct gaps over 1.2 eV, it missed the refractive index measured below the gap by 3% on average, while Abbe numbers were about a quarter too high, and absorption near the edge was often only half the measured."}, "notes": ["The onsets share the error of HSE06's gap. In our tests on 150 semiconductors to which it gave 1 to 4 eV, HSE06 missed the measured gap by 0.3 eV on average, and was up to about 1 eV too narrow in ionic ones.", "The remaining notes are on the crystal's structure and ground state.", "The gap in r²SCAN is typically 20 to 30% too narrow, by our tests."], "caution": "Some of these results are doubtful; see the notes after them.", "structure": {"cell": {"a": 5.702, "c": 11.528}, "sites": [["Al", "8d", 0.2298, 0.25, 0.125], ["Si", "4a", 0, 0, 0], ["Se", "4b", 0, 0, 0.5]], "relaxed_in": "r²SCAN", "starting_structure": "a calculated one from the Alexandria database"}, "values": {"refractive_index_at_long_wavelengths": 2.95, "electronic_permittivity": 8.7, "refractive_index_at_589_nm": 3.36, "refractive_index_at_589_nm_by_polarisation": {"across c": 3.33, "along c": 3.43}, "birefringence_at_long_wavelengths": 0.046, "birefringence_at_589_nm": 0.102, "abbe_number": null, "onset_of_direct_absorption_at_1_per_μm_eV": 2.45, "onset_above_band_gap_eV": 0.67, "onset_of_direct_absorption_at_10_per_μm_eV": 2.81, "direct_absorption_at_589_nm_per_μm": 0.05, "efficiency_of_an_ideal_solar_cell_0.5_μm_thick_by_direct_absorption_percent": 10.0}, "ground_state": {"method": "r²SCAN", "program": "dft", "energy_above_hull_meV_per_atom": 71, "magnetic_order": "none"}, "notes_on_the_results": {"notes": ["Every transition is moved up by 0.31 eV, which makes the least direct gap 1.97 eV, as in HSE06. The band gap in HSE06 is 1.78 eV, and without phonons nothing is absorbed between the two.", "The transition across r²SCAN's least direct gap, at Γ, is weak: its Kane energy 2|p|²/m is 0.07 eV, as a mean over polarisations (0.10 across c and 0.00 along c). That is summed over the 2 transitions within about 0.03 eV of the lowest. The first transition at that point whose mean Kane energy is 1 eV or more lies 0.87 eV higher.", "Direct absorption that is under 1 per μm, but can still matter in a thick piece, begins at the least direct gap of 1.97 eV.", "The polarisations' onsets lie close together: their spread, from where one reaches 1 per μm to where all do, is 0.04 eV.", "Up to 9 eV, the mean ε₂, smoothed, has a peak of 19 at 4.3 eV.", "Light of 589 nm lies above the direct gap, so the index there is the real part of a complex one, which we haven't tested and which can change fast with the wavelength. The mean index rises by 0.5225 from 656 to 486 nm, for an Abbe number of 4.5, which doesn't count, since the crystal absorbs at or near those wavelengths.", "Sunlight (AM1.5G) offers 20.3 mA/cm² above the band gap of 1.78 eV, of which a film 500 nm thick on a mirror, with no reflection at its front, absorbs 7.5 by direct transitions. With only the radiative loss of a perfect absorber with that gap, a film's efficiency would be 10.0%."]}, "run_times": {"this_property": ["HSE06 single point with band energies (8 atoms, 75 k-points, bands at 4 k-points): 18 s on 16 vCPUs (AMD EPYC).", "r²SCAN single point with independent-particle optics, 2 runs (8 atoms, 5×5×5 k-mesh): 6 s (1 k-point for the optics, 15 empty bands) and 52 s (36 empty bands) on 4 vCPUs (AMD EPYC).", "Together these used 8.7 vCPU-minutes."]}}